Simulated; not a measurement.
{"formula": "La2Pd4Zn5", "space_group": "Fmmm", "property": "Bader charges", "method": {"name": "r²SCAN, with Bader's analysis of the density", "program": "our DFT code", "known_error": "In our tests on over 100 crystals, our DFT code's and VASP's mean charges of an element differed by 0.01 e in the median, and by about 0.3 e at most, in perchlorates, where our DFT code's match a calculation with all the electrons."}, "notes": ["Sites are numbered by element in the order of the structure's list, and are given only where an element's atoms differ by 0.05 e or more.", "A Bader charge is not an oxidation state: in a salt it's usually smaller, and in an alloy it also counts how the atoms share the space.", "Our own script averages the atoms' charges, and gives any maximum of the density on a bond between two like atoms of a non-metal or metalloid to those atoms.", "Electrons between the atoms, as in an electride, count as an atom's unless the density has a maximum there."], "values": {"mean_charges_e": {"La": 1.54, "Pd": -0.84, "Zn": 0.05}, "charges_of_unlike_sites_e": {"Zn1": 0.1, "Zn2": 0.09, "Zn3": -0.02}, "mean_basin_volumes_Å3": {"La": 22.6, "Pd": 20.9, "Zn": 15.9}}, "structure": {"cell": {"a": 5.303, "b": 9.528, "c": 16.486}, "sites": [["La", "8i", 0, 0, 0.3547], ["Pd", "16m", 0, 0.1585, 0.1271], ["Zn", "4a", 0, 0, 0], ["Zn", "8e", 0.25, 0.25, 0], ["Zn", "8f", 0.25, 0.25, 0.25]], "relaxed_in": "r²SCAN", "starting_structure": "a calculated one from the Alexandria database"}, "ground_state": {"method": "r²SCAN", "program": "our DFT code", "energy_above_hull_meV_per_atom": 13, "magnetic_order": "none"}, "run_times": {"this_property": ["Our DFT code, r²SCAN single point with Bader charges (11 atoms, 480 k-points): 17 s on 16 vCPUs (AMD EPYC)."]}}